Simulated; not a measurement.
{"formula": "LaY2MgO", "space_group": "P4/mmm", "property": "Bader charges", "method": {"name": "r²SCAN, with Bader's analysis of the density", "program": "our DFT code", "known_error": "In our tests on over 100 crystals, our DFT code's and VASP's mean charges of an element differed by 0.01 e in the median, and by about 0.3 e at most, in perchlorates, where our DFT code's match a calculation with all the electrons."}, "notes": ["A Bader charge is not an oxidation state: in a salt it's usually smaller, and in an alloy it also counts how the atoms share the space.", "Our own script averages the atoms' charges, and gives any maximum of the density on a bond between two like atoms of a non-metal or metalloid to those atoms.", "Electrons between the atoms, as in an electride, count as an atom's unless the density has a maximum there."], "structure": {"cell": {"a": 4.846, "c": 5.123}, "sites": [["La", "1a", 0, 0, 0], ["Y", "2e", 0, 0.5, 0.5], ["Mg", "1c", 0.5, 0.5, 0], ["O", "1b", 0, 0, 0.5]], "relaxed_in": "r²SCAN", "starting_structure": "a calculated one from the Alexandria database"}, "values": {"mean_charges_e": {"La": 0.62, "Y": 0.82, "Mg": -0.68, "O": -1.57}, "mean_basin_volumes_Å3": {"La": 29.6, "Y": 24.5, "Mg": 28.3, "O": 13.4}}, "ground_state": {"method": "r²SCAN", "program": "our DFT code", "energy_above_hull_meV_per_atom": 61, "magnetic_order": "none"}, "run_times": {"this_property": ["Our DFT code, r²SCAN single point with Bader charges (5 atoms, 700 k-points): 18 s on 4 vCPUs (AMD EPYC)."]}}